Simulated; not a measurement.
{"material": "monolayer ZrSe₂ on Td-MoTe₂", "family": "contacts to monolayer semiconductors", "design": {"channel": "ZrSe2", "contact": "Td-MoTe2", "face": null}, "system": "monolayer ZrSe₂ on Td-MoTe₂", "channel": "ZrSe₂", "contact": "Td-MoTe₂", "contact_structure": "Td, of 1T′ sheets", "contact_face": "(001)", "method": "One unstrained sheet on a slab of the contact, relaxed in r²SCAN+rVV10 by our DFT code, with 0.1 eV of Gaussian smearing, from a structure that the learned potential PET-MAD had chosen and relaxed. The free sheet's HSE06 band edges, with spin–orbit shifts from r²SCAN in VASP, are placed by the electrostatic potential at the sheet's innermost atoms. The values are the cells' weighted mean.", "check_against_measurements": {"summary": "Against published spectra of 18 monolayers on clean conductors (such as those of Bruix et al.), hole barriers were 0.20 eV off (root mean square, and 0.64 at worst), and the change from one channel to another 0.13 eV off, while three monolayer transistors' electron barriers (Xing et al. and Liu et al.) were 0.16 to 0.63 eV under the calculated ones. The change from one contact to another is much less sure: in those spectra it was 0.23 eV off, no better than predicting no change (0.20), and in devices, mostly of thicker flakes that were calculated as one sheet, it was 0.34 eV off against 0.42, a gain that rests on one laboratory's series, with only 5 of 14 large calculated changes measured at half their size or more. One more measured contact gave no result, as its relaxation didn't settle. A later comparison, with one spectrum each of MoSSe, WSSe, PtTe₂, phosphorene, arsenene and PbI₂ (such as that of Sakano et al.), was worse: their hole barriers were 0.38 eV off (0.73 for phosphorene), and a change of channel 0.41 eV, against 0.73 for predicting none. Beyond those, only the dichalcogenides of Mo and W, PtSe₂, InSe and GaSe were compared. The other properties, the metallic compounds and most of the other contacts weren't.", "properties": {"electron barrier": {"bar": "missed, with an error of 0.23 eV in a change of contact in spectra, against 0.20 for predicting no change, though it met the bar in devices and, over all the spectra, for a change of channel", "least_change_taken_as_resolved": "0.45 eV"}, "hole barrier": {"bar": "missed, with an error of 0.23 eV in a change of contact in spectra, against 0.20 for predicting no change, though it met the bar in devices and, over all the spectra, for a change of channel", "least_change_taken_as_resolved": "0.45 eV"}}, "failed": {"a barrier's change between two contacts, against spectra": "an error in a change of 0.23 eV, against a bar of 0.40 and 0.20 for predicting no change, though it beat that against devices"}}, "limits": "This is an ideal, clean and static contact to an undoped sheet, unlike a metal that is evaporated straight onto one. The free sheet's edges are moved rigidly, which leaves out the contact's screening of the gap and the mixing of their states. Barriers read from transistors can be far lower. Only pure Fe, Co and Ni have spin, and no charge density wave is looked for, though a contact's free top layer can relax into one. The sheet can shift one thin slab's work function by up to about 0.3 eV.", "definitions": "The electron barrier is the sheet's conduction edge less the Fermi level, and the hole barrier the Fermi level less its valence edge. The spacing is between the two facing planes of atoms. The work of separation parts the two without letting either relax.", "free_sheet": {"structure": "1T", "lattice_A": [3.792, 3.792], "ionisation_energy_eV": 6.015, "electron_affinity_eV": 4.972}, "values": {"electron_barrier_eV": 0.236, "hole_barrier_eV": 0.806, "work_function_of_slab_underside_eV": 4.646, "vacuum_level_change_on_adding_sheet_eV": 0.543, "rigid_work_of_separation_J_per_m2": 0.286, "spacing_between_outer_planes_A": 3.22}, "cells": [{"contact_thickness": "2 layers", "contact_strains": [0.039, -0.0348], "area_A2": 199.28, "weight": 1, "values": {"electron_barrier_eV": 0.236, "hole_barrier_eV": 0.806, "work_function_of_slab_underside_eV": 4.646, "vacuum_level_change_on_adding_sheet_eV": 0.543, "rigid_work_of_separation_J_per_m2": 0.286, "spacing_between_outer_planes_A": 3.22}, "largest_force_eV_per_A": 0.033, "structure_from_learned_potential": {"cell_A": [[0.0, 6.568, 0.0], [-30.338, 0.0, 0.0], [0.0, 0.0, 31.696]], "symbols": ["Zr", "Se", "Se", "Zr", "Se", "Se", "Zr", "Se", "Se", "Zr", "Se", "Se", "Zr", "Se", "Se", "Zr", "Se", "Se", "Zr", "Se", "Se", "Zr", "Se", "Se", "Zr", "Se", "Se", "Zr", "Se", "Se", "Zr", "Se", "Se", "Zr", "Se", "Se", "Zr", "Se", "Se", "Zr", "Se", "Se", "Zr", "Se", "Se", "Zr", "Se", "Se", "Te", "Te", "Te", "Te", "Te", "Te", "Te", "Te", "Te", "Te", "Te", "Te", "Te", "Te", "Te", "Te", "Te", "Te", "Mo", "Mo", "Mo", "Mo", "Mo", "Mo", "Mo", "Mo", "Mo", "Mo", "Mo", "Mo", "Mo", "Mo", "Mo", "Mo", "Mo", "Mo", "Te", "Te", "Te", "Te", "Te", "Te", "Te", "Te", "Te", "Te", "Te", "Te", "Te", "Te", "Te", "Te", "Te", "Te", "Te", "Te", "Te", "Te", "Te", "Te", "Te", "Te", "Te", "Te", "Te", "Te", "Te", "Te", "Te", "Te", "Te", "Te", "Mo", "Mo", "Mo", "Mo", "Mo", "Mo", "Mo", "Mo", "Mo", "Mo", "Mo", "Mo", "Mo", "Mo", "Mo", "Mo", "Mo", "Mo", "Te", "Te", "Te", "Te", "Te", "Te", "Te", "Te", "Te", "Te", "Te", "Te", "Te", "Te", "Te", "Te", "Te", "Te"], "positions_A": [[-27.586, 6.728, 23.126], [-27.595, 8.926, 24.679], [-25.672, 7.817, 21.559], [-29.485, 10.031, 23.119], [-29.489, 12.224, 24.674], [-27.578, 11.109, 21.552], [-23.792, 6.708, 23.141], [-23.794, 8.907, 24.692], [-21.894, 7.807, 21.563], [-25.692, 10.004, 23.137], [-25.694, 12.2, 24.69], [-23.788, 11.086, 21.568], [-19.999, 6.71, 23.137], [-19.99, 8.908, 24.689], [-18.113, 7.819, 21.555], [-21.896, 9.994, 23.144], [-21.892, 12.191, 24.696], [-20.0, 11.088, 21.564], [-16.206, 6.73, 23.121], [-16.192, 8.928, 24.675], [-14.324, 7.848, 21.542], [-18.1, 10.007, 23.133], [-18.092, 12.202, 24.685], [-16.206, 11.111, 21.547], [-12.414, 6.759, 23.104], [-12.401, 8.955, 24.66], [-10.528, 7.878, 21.53], [-14.306, 10.034, 23.117], [-14.298, 12.228, 24.67], [-12.412, 11.142, 21.529], [-8.622, 6.777, 23.087], [-8.615, 8.972, 24.648], [-6.723, 7.89, 21.524], [-10.515, 10.06, 23.102], [-10.507, 12.254, 24.656], [-8.62, 11.162, 21.512], [-4.831, 6.776, 23.087], [-4.833, 8.97, 24.648], [-2.917, 7.874, 21.53], [-6.727, 10.071, 23.095], [-6.724, 12.263, 24.649], [-4.826, 11.161, 21.513], [-1.039, 6.755, 23.108], [-1.048, 8.952, 24.662], [0.879, 7.845, 21.545], [-2.938, 10.057, 23.102], [-2.942, 12.251, 24.656], [-1.033, 11.14, 21.531], [-0.028, -0.315, 18.347], [-3.388, -0.355, 18.326], [-6.744, -0.372, 18.322], [-10.102, -0.359, 18.326], [-13.462, -0.32, 18.345], [-16.831, -0.277, 18.374], [-20.215, -0.249, 18.401], [-23.609, -0.249, 18.403], [-26.995, -0.274, 18.378], [-28.679, 2.994, 17.793], [-1.708, 2.965, 17.769], [-5.07, 2.942, 17.757], [-8.431, 2.941, 17.758], [-11.794, 2.962, 17.769], [-15.162, 2.992, 17.792], [-18.537, 3.017, 17.822], [-21.92, 3.026, 17.839], [-25.302, 3.017, 17.825], [-28.657, 5.552, 16.4], [-1.69, 5.521, 16.368], [-5.061, 5.499, 16.35], [-8.43, 5.498, 16.35], [-11.802, 5.518, 16.366], [-15.173, 5.549, 16.397], [-18.544, 5.576, 16.432], [-21.915, 5.587, 16.45], [-25.286, 5.577, 16.435], [0.001, 1.336, 16.212], [-3.371, 1.307, 16.193], [-6.745, 1.295, 16.188], [-10.118, 1.306, 16.194], [-13.491, 1.333, 16.211], [-16.861, 1.365, 16.238], [-20.23, 1.386, 16.261], [-23.598, 1.386, 16.263], [-26.967, 1.367, 16.24], [0.017, 3.882, 14.849], [-3.362, 3.855, 14.828], [-6.745, 3.843, 14.822], [-10.128, 3.853, 14.828], [-13.507, 3.879, 14.847], [-16.879, 3.909, 14.876], [-20.239, 3.928, 14.9], [-23.592, 3.928, 14.902], [-26.951, 3.911, 14.879], [-28.633, 0.636, 14.259], [-1.671, 0.613, 14.234], [-5.054, 0.598, 14.222], [-8.438, 0.596, 14.223], [-11.821, 0.612, 14.234], [-15.198, 0.634, 14.256], [-18.563, 0.653, 14.284], [-21.917, 0.659, 14.298], [-25.269, 0.653, 14.287], [-28.653, 4.664, 11.096], [-1.686, 4.664, 11.096], [-5.056, 4.664, 11.096], [-8.427, 4.664, 11.096], [-11.798, 4.664, 11.096], [-15.169, 4.664, 11.096], [-18.54, 4.664, 11.096], [-21.911, 4.664, 11.096], [-25.282, 4.664, 11.096], [0.0, 1.348, 10.508], [-3.371, 1.348, 10.508], [-6.742, 1.348, 10.508], [-10.113, 1.348, 10.508], [-13.484, 1.348, 10.508], [-16.855, 1.348, 10.508], [-20.226, 1.348, 10.508], [-23.597, 1.348, 10.508], [-26.968, 1.348, 10.508], [0.0, 5.336, 9.122], [-3.371, 5.336, 9.122], [-6.742, 5.336, 9.122], [-10.113, 5.336, 9.122], [-13.484, 5.336, 9.122], [-16.855, 5.336, 9.122], [-20.226, 5.336, 9.122], [-23.597, 5.336, 9.122], [-26.968, 5.336, 9.122], [-28.653, 2.973, 8.97], [-1.686, 2.973, 8.97], [-5.056, 2.973, 8.97], [-8.427, 2.973, 8.97], [-11.798, 2.973, 8.97], [-15.169, 2.973, 8.97], [-18.54, 2.973, 8.97], [-21.911, 2.973, 8.97], [-25.282, 2.973, 8.97], [-28.653, 0.394, 7.558], [-1.686, 0.394, 7.558], [-5.056, 0.394, 7.558], [-8.427, 0.394, 7.558], [-11.798, 0.394, 7.558], [-15.169, 0.394, 7.558], [-18.54, 0.394, 7.558], [-21.911, 0.394, 7.558], [-25.282, 0.394, 7.558], [0.0, 3.635, 7.0], [-3.371, 3.635, 7.0], [-6.742, 3.635, 7.0], [-10.113, 3.635, 7.0], [-13.484, 3.635, 7.0], [-16.855, 3.635, 7.0], [-20.226, 3.635, 7.0], [-23.597, 3.635, 7.0], [-26.968, 3.635, 7.0]]}, "structure_after_dft": {"cell_A": [[0.0, 6.568, 0.0], [-30.338, 0.0, 0.0], [0.0, 0.0, 31.696]], "symbols": ["Zr", "Se", "Se", "Zr", "Se", "Se", "Zr", "Se", "Se", "Zr", "Se", "Se", "Zr", "Se", "Se", "Zr", "Se", "Se", "Zr", "Se", "Se", "Zr", "Se", "Se", "Zr", "Se", "Se", "Zr", "Se", "Se", "Zr", "Se", "Se", "Zr", "Se", "Se", "Zr", "Se", "Se", "Zr", "Se", "Se", "Zr", "Se", "Se", "Zr", "Se", "Se", "Te", "Te", "Te", "Te", "Te", "Te", "Te", "Te", "Te", "Te", "Te", "Te", "Te", "Te", "Te", "Te", "Te", "Te", "Mo", "Mo", "Mo", "Mo", "Mo", "Mo", "Mo", "Mo", "Mo", "Mo", "Mo", "Mo", "Mo", "Mo", "Mo", "Mo", "Mo", "Mo", "Te", "Te", "Te", "Te", "Te", "Te", "Te", "Te", "Te", "Te", "Te", "Te", "Te", "Te", "Te", "Te", "Te", "Te", "Te", "Te", "Te", "Te", "Te", "Te", "Te", "Te", "Te", "Te", "Te", "Te", "Te", "Te", "Te", "Te", "Te", "Te", "Mo", "Mo", "Mo", "Mo", "Mo", "Mo", "Mo", "Mo", "Mo", "Mo", "Mo", "Mo", "Mo", "Mo", "Mo", "Mo", "Mo", "Mo", "Te", "Te", "Te", "Te", "Te", "Te", "Te", "Te", "Te", "Te", "Te", "Te", "Te", "Te", "Te", "Te", "Te", "Te"], "positions_A": [[-27.586, 6.777, 23.08], [-27.586, 8.966, 24.649], [-25.684, 7.866, 21.504], [-29.487, 10.078, 23.096], [-29.483, 12.272, 24.651], [-27.593, 11.149, 21.514], [-23.79, 6.757, 23.076], [-23.789, 8.948, 24.641], [-21.892, 7.853, 21.497], [-25.691, 10.049, 23.085], [-25.688, 12.245, 24.641], [-23.794, 11.127, 21.51], [-19.993, 6.758, 23.074], [-19.993, 8.948, 24.64], [-18.098, 7.868, 21.502], [-21.891, 10.038, 23.079], [-21.891, 12.234, 24.636], [-19.989, 11.127, 21.509], [-16.197, 6.78, 23.079], [-16.198, 8.968, 24.649], [-14.304, 7.9, 21.515], [-18.092, 10.051, 23.084], [-18.095, 12.247, 24.64], [-16.189, 11.151, 21.514], [-12.405, 6.809, 23.089], [-12.406, 8.996, 24.664], [-10.511, 7.93, 21.528], [-14.296, 10.08, 23.098], [-14.302, 12.274, 24.652], [-12.395, 11.183, 21.523], [-8.616, 6.829, 23.096], [-8.617, 9.014, 24.675], [-6.723, 7.942, 21.534], [-10.507, 10.108, 23.113], [-10.512, 12.301, 24.666], [-8.612, 11.205, 21.53], [-4.83, 6.828, 23.096], [-4.828, 9.013, 24.675], [-2.934, 7.928, 21.527], [-6.723, 10.119, 23.12], [-6.723, 12.311, 24.672], [-4.834, 11.204, 21.53], [-1.041, 6.807, 23.088], [-1.039, 8.993, 24.662], [0.859, 7.896, 21.514], [-2.938, 10.107, 23.112], [-2.934, 12.299, 24.665], [-1.05, 11.181, 21.522], [0.014, -0.363, 18.299], [-3.359, -0.406, 18.325], [-6.742, -0.423, 18.339], [-10.126, -0.41, 18.327], [-13.5, -0.368, 18.302], [-16.865, -0.323, 18.276], [-20.229, -0.289, 18.266], [-23.595, -0.288, 18.265], [-26.959, -0.318, 18.275], [-28.639, 3.008, 17.746], [-1.67, 2.972, 17.775], [-5.05, 2.947, 17.799], [-8.434, 2.946, 17.801], [-11.814, 2.968, 17.777], [-15.185, 3.004, 17.749], [-18.549, 3.035, 17.729], [-21.912, 3.047, 17.722], [-25.275, 3.037, 17.728], [-28.648, 5.523, 16.322], [-1.679, 5.49, 16.348], [-5.055, 5.468, 16.37], [-8.429, 5.467, 16.371], [-11.807, 5.488, 16.35], [-15.174, 5.519, 16.324], [-18.548, 5.549, 16.308], [-21.911, 5.562, 16.303], [-25.278, 5.551, 16.306], [0.009, 1.348, 16.197], [-3.364, 1.319, 16.228], [-6.743, 1.306, 16.242], [-10.119, 1.316, 16.23], [-13.496, 1.345, 16.2], [-16.866, 1.378, 16.171], [-20.229, 1.4, 16.156], [-23.596, 1.402, 16.155], [-26.958, 1.381, 16.169], [-0.001, 3.861, 14.793], [-3.373, 3.831, 14.821], [-6.742, 3.818, 14.833], [-10.111, 3.829, 14.824], [-13.484, 3.858, 14.795], [-16.857, 3.892, 14.773], [-20.227, 3.914, 14.759], [-23.595, 3.915, 14.759], [-26.966, 3.894, 14.771], [-28.654, 0.673, 14.214], [-1.689, 0.644, 14.244], [-5.059, 0.624, 14.268], [-8.427, 0.622, 14.268], [-11.797, 0.642, 14.247], [-15.171, 0.67, 14.217], [-18.542, 0.693, 14.195], [-21.912, 0.703, 14.189], [-25.282, 0.694, 14.194], [-28.653, 4.664, 11.164], [-1.686, 4.664, 11.164], [-5.056, 4.664, 11.164], [-8.427, 4.664, 11.164], [-11.798, 4.664, 11.164], [-15.169, 4.664, 11.164], [-18.54, 4.664, 11.164], [-21.911, 4.664, 11.164], [-25.282, 4.664, 11.164], [0.0, 1.348, 10.582], [-3.371, 1.348, 10.582], [-6.742, 1.348, 10.582], [-10.113, 1.348, 10.582], [-13.484, 1.348, 10.582], [-16.855, 1.348, 10.582], [-20.226, 1.348, 10.582], [-23.597, 1.348, 10.582], [-26.968, 1.348, 10.582], [0.0, 5.336, 9.192], [-3.371, 5.336, 9.192], [-6.742, 5.336, 9.192], [-10.113, 5.336, 9.192], [-13.484, 5.336, 9.192], [-16.855, 5.336, 9.192], [-20.226, 5.336, 9.192], [-23.597, 5.336, 9.192], [-26.968, 5.336, 9.192], [-28.653, 2.973, 9.036], [-1.686, 2.973, 9.036], [-5.056, 2.973, 9.036], [-8.427, 2.973, 9.036], [-11.798, 2.973, 9.036], [-15.169, 2.973, 9.036], [-18.54, 2.973, 9.036], [-21.911, 2.973, 9.036], [-25.282, 2.973, 9.036], [-28.653, 0.394, 7.635], [-1.686, 0.394, 7.635], [-5.056, 0.394, 7.635], [-8.427, 0.394, 7.635], [-11.798, 0.394, 7.635], [-15.169, 0.394, 7.635], [-18.54, 0.394, 7.635], [-21.911, 0.394, 7.635], [-25.282, 0.394, 7.635], [0.0, 3.635, 7.067], [-3.371, 3.635, 7.067], [-6.742, 3.635, 7.067], [-10.113, 3.635, 7.067], [-13.484, 3.635, 7.067], [-16.855, 3.635, 7.067], [-20.226, 3.635, 7.067], [-23.597, 3.635, 7.067], [-26.968, 3.635, 7.067]]}}], "notes_on_the_results": {"notes": ["the contact's top layer has distorted, by up to 0.08 Å, as in a charge density wave that fits this cell or by the sheet's pull, while the slab's bottom was held flat, so the barriers and the step in the vacuum level include any change that this makes in the contact", "in the slab's own method the sheet's conduction edge lies at +0.06 eV from the Fermi level, so with 0.1 eV of smearing electrons enter that band and hold the Fermi level there; the electron barrier uses HSE06's edge with its spin–orbit shift, which lies at +0.18 eV from that one"]}, "run_times": ["starting structure from the learned potential PET-MAD (156 atoms): 69 s on 16 vCPUs (AMD EPYC).", "r²SCAN+rVV10 relaxation in our DFT code (156 atoms): 2,820 s on 60 vCPUs (AMD EPYC).", "r²SCAN+rVV10 single point in our DFT code (156 atoms): 611 s on 60 vCPUs (Intel Xeon).", "r²SCAN+rVV10 single points on the whole and its two parts in our DFT code (156 atoms): 1,487 s on 60 vCPUs (Intel Xeon)."]}